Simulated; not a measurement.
{"formula": "Ni4AuS8", "space_group": "F-43m", "property": "optical response and colour of a metal", "method": {"name": "r²SCAN", "program": "dft", "known_error": "In our tests on 21 metals, its reflectance near 633 nm missed the measured one by 4 percentage points in the median, but by 19 to 28 in copper, TiN and AuAl₂, and in an earlier test by 38 in VN."}, "notes": ["The spectrum is that of independent particles, without local fields or spin–orbit coupling. The free electrons' damping isn't calculated, but taken as 0.1 eV. The transitions between bands are smeared by 0.1 eV, and their lifetimes, which would smooth peaks and dips, are left out.", "A reflectance is a flat surface's at normal incidence, and the colour is that of its mirror reflection in daylight. They and ε are means over polarisations. The film is free-standing and has that mean ε, and the sunlight is AM1.5G. The sphere is far smaller than the wavelength, and a value for a range is a mean over photon energy. The dip is the lowest clear local minimum from 390 to 750 nm, and its place is only rough.", "The lowest plasmon is taken as the first energy at which ε₁ rises through zero with an ε₂ under 2, or under 5 if that zero is sharp. The strongest peak of energy loss can lie far higher. Over 8 eV ε₁ often grazes zero, so the plasmon can be many eV wide, and another zero could have counted. Its energy hasn't been tested against measurement."], "values": {"unscreened_plasma_energy_of_free_electrons_eV": 2.2, "lowest_plasmon_eV": 21.02, "interband_onset_eV": null, "reflectance_percent": {"450 nm": 42, "550 nm": 48, "633 nm": 51, "650 nm": 51}, "permittivity_at_633_nm": {"ε1": -0.31, "ε2": 16}, "dip_in_reflectance": {"wavelength_nm": 510, "reflectance_percent": 38}, "interband_ε2": {"0.5 eV": 7.6, "0.75 eV": 15, "1 eV": 33, "1.25 eV": 29, "1.5 eV": 23, "2 eV": 16, "3 eV": 12, "5 eV": 3.4}, "plasmonic_quality_−ε1/ε2_at_633_nm": 0.02, "colour_CIELAB": {"L*": 74, "a*": 5, "b*": 6, "C*": 7}, "sunlight_absorbed_by_an_opaque_piece_percent": 50, "daylight_through_a_10_nm_film_percent": 35, "absorption_of_a_small_sphere_in_water_um2_per_um3": {"400 to 700 nm": 19, "700 to 1350 nm": 5.3}, "mean_interband_ε2_from_800_to_2500_nm": 23}, "structure": {"cell": {"a": 9.638}, "sites": [["Ni", "16e", 0.378, 0.378, 0.378], ["Au", "4a", 0, 0, 0], ["S", "16e", 0.1419, 0.1419, 0.1419], ["S", "16e", 0.6119, 0.6119, 0.6119]], "relaxed_in": "r²SCAN", "starting_structure": "a calculated one from the Alexandria database"}, "ground_state": {"method": "r²SCAN", "program": "dft", "energy_above_hull_meV_per_atom": 106, "magnetic_order": "none"}, "notes_on_the_results": {"notes": ["The mean ε₁ first rises through zero at 0.47 eV, but with an ε₂ of 13 that is too damped to count as a plasmon. The lowest zero that is sharp, or has little loss, is the plasmon at 21.02 eV.", "Up to 8 eV, the mean ε₂ of the transitions between bands has local peaks of 33 at 1.0 eV and 4.1 at 6.0 eV. It is already over 1 at 0.3 eV, the lowest energy that is looked at, so no onset is given. A clear window, in which it stays under 1 just above the plasmon, is looked for only where the plasmon lies under 5 eV.", "Between 0.5 and 5 eV, a small sphere of it in water absorbs with its most prominent peak at 4.83 eV, where its cross-section for each volume is 85 μm² per μm³ and ε is −0.64 + 4.0i. The sphere's plasmon needs ε₁ near −3.5 and a small ε₂."]}, "run_times": {"this_property": ["r²SCAN single point with independent-particle optics (13 atoms, 7×7×7 k-mesh, 159 bands, k·p interpolation between the k-points): 60 s on 4 vCPUs (AMD EPYC)."]}}